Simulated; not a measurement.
{"material": "PbI₂ on BiClTe", "family": "stacked monolayers of unlike semiconductors", "design": {"first": "BiClTe", "second": "PbI2"}, "what": "The band offsets of one monolayer on another. The barrier for an electron is the second sheet's conduction edge less the first's, and for a hole the first's valence edge less the second's. Where a sheet's two faces are of different elements, the one named last faces the other sheet. A polar sheet's free structure may be given either way up. No sheet's stability was tested. Structures are Cartesian, in Å.", "method": "The programs are VASP 6.6.1 (our patched build r9) and our DFT code, both without spin polarisation. Each free sheet is relaxed in r²SCAN+rVV10 in VASP, within its structure type, after a rough relaxation in PBEsol. Its band edges against the vacuum are from HSE06 in VASP, plus a shift by spin–orbit coupling. Its r²SCAN edges, which are given for comparison, are also VASP's, without the coupling. For BiClTe, the spin–orbit shift is the difference between HSE06's bands with and without the coupling, in our DFT code. That sheet's bands are then interpolated onto a finer k-mesh, with the help of r²SCAN's bands with the coupling, also from our DFT code. The rise in the vacuum level across BiClTe is from HSE06 in VASP, plus what the coupling adds to it in our DFT code's HSE06. For PbI₂, the spin–orbit shift is the difference between HSE06's bands with and without the coupling, in our DFT code. That sheet's bands are then interpolated onto a finer k-mesh, with the help of r²SCAN's bands with the coupling, also from our DFT code. A slightly strained common cell gives the spacing, the binding and the dipole that joining makes, which is added to the offsets. The stack is relaxed in r²SCAN+rVV10 in VASP, with no dipole correction, and then in our DFT code, with a dipole correction, to forces of 0.03 eV/Å. Its binding and dipole are from single points in r²SCAN+rVV10 in our DFT code, with a dipole correction and without spin–orbit coupling. The common cell stands for a twisted or incommensurate stack, on which the spacing and binding depend. The sheets' mixing of states and screening of each other are left out, as are excitons, and an alloy is one ordered cell. The check against measurements used only VASP, with spin–orbit shifts from r²SCAN, so the steps in our DFT code are untested against measurement.", "check_against_measurements": {"summary": "No barrier for electrons was scored against a measurement in this family. Five between dichalcogenides of Mo, W or Pt were missed by 0.07 eV on average (Baranowski 2017, Li 2021, Catanzaro 2023, Zhao 2024, Zhang 2025). The one that was found for another sheet, from MoS₂ into BN, is converted from two measurements for holes that disagree (Xing 2020, Huberich 2026), and the calculation is 1.3 eV under their mean. The barrier for holes failed its check, mostly through doubtful measurements that it missed by up to 2.8 eV, as from WSe₂ into SnS₂ (Zribi 2019). It was 0.4 to 0.5 eV too small into BN from three dichalcogenides (Ulstrup 2019, Sushko 2020, Magorrian 2022), and 0.4 too large from MoSe₂ into PbI₂ (Xiao 2020). From WS₂ into GaS it is 0.97 eV, against 0.58 for stoichiometric GaS and 0.92 for a sulphur-poor film (Lu 2021). The least change below is a guess from those misses. No binding energy was checked.", "properties": {"barrier for electrons": {"bar": "unchecked", "least_change_taken_as_resolved": "0.6 eV"}}, "failed": {"barrier for holes": "an error in a change of 1.12 eV, against a bar of 0.35 and 1.07 for predicting no change, mostly through three doubtful measurements among nine"}}, "caution": "Some of these results are doubtful; see the notes after them.", "first": {"name": "BiClTe", "formula": "BiTeCl", "structure_type": "octahedra, like CdI₂", "edges_against_the_facing_vacuum_eV": {"r2SCAN": {"valence": -6.131, "conduction": -3.958}, "HSE06": {"valence": -6.347, "conduction": -3.876}, "HSE06_with_spin_orbit_shift": {"valence": -5.883, "conduction": -4.546}}, "edges_in_this_cell's_zone": ["Γ", "Γ"], "gap_eV": 1.337, "least_direct_gap_eV": 1.337, "vacuum_rise_from_far_to_facing_side_eV": -1.3, "before_relaxing": {"symbols": ["Cl", "Bi", "Te"], "cell": [[3.7752, 0.0, 0.0], [-1.8876, 3.269419, 0.0], [0.0, 0.0, 17.550974]], "positions": [[0.0, 2.179613, 7.0], [0.0, 0.0, 8.489593], [1.8876, 1.089806, 10.550974]]}, "relaxed": {"symbols": ["Cl", "Bi", "Te"], "cell": [[4.247868, 0.0, 0.0], [-2.123934, 3.678762, 0.0], [0.0, 0.0, 17.38931]], "positions": [[-0.0, 2.452508, 7.0], [-0.0, 0.0, 8.623537], [2.123934, 1.226254, 10.38931]]}}, "second": {"name": "PbI2", "formula": "PbI2", "structure_type": "octahedra, like CdI₂", "edges_against_the_facing_vacuum_eV": {"r2SCAN": {"valence": -6.648, "conduction": -3.652}, "HSE06": {"valence": -6.923, "conduction": -3.611}, "HSE06_with_spin_orbit_shift": {"valence": -6.747, "conduction": -4.297}}, "edges_in_this_cell's_zone": ["0.29 Å⁻¹ from Γ", "Γ"], "gap_eV": 2.45, "least_direct_gap_eV": 2.702, "vacuum_rise_from_far_to_facing_side_eV": 0.0, "before_relaxing": {"symbols": ["I", "Pb", "I"], "cell": [[4.4902, 0.0, 0.0], [-2.2451, 3.888627, 0.0], [0.0, 0.0, 17.543427]], "positions": [[0.0, 2.592418, 7.0], [0.0, 0.0, 8.771713], [2.2451, 1.296209, 10.543427]]}, "relaxed": {"symbols": ["I", "Pb", "I"], "cell": [[4.564774, 0.0, 0.0], [-2.282387, 3.95321, 0.0], [0.0, 0.0, 17.767776]], "positions": [[-0.0, 2.635473, 7.0], [-0.0, 0.0, 8.883888], [2.282387, 1.317737, 10.767776]]}}, "alignment": "type I, with both carriers lowest in BiClTe", "barriers_from_first_into_second_eV": {"electron": 0.204, "hole": 0.909}, "stack": {"principal_strains": [[0.0164, 0.0164], [-0.0156, -0.0156]], "spacing_A": 3.687, "rigid_binding_meV_per_A2": 9.74, "rise_of_second_sheet_by_the_dipole_eV": -0.045, "before_relaxing": {"symbols": ["Cl", "Bi", "Te", "Cl", "Bi", "Te", "Cl", "Bi", "Te", "Cl", "Bi", "Te", "Cl", "Bi", "Te", "Cl", "Bi", "Te", "Cl", "Bi", "Te", "Cl", "Bi", "Te", "Cl", "Bi", "Te", "Cl", "Bi", "Te", "Cl", "Bi", "Te", "Cl", "Bi", "Te", "Cl", "Bi", "Te", "I", "Pb", "I", "I", "Pb", "I", "I", "Pb", "I", "I", "Pb", "I", "I", "Pb", "I", "I", "Pb", "I", "I", "Pb", "I", "I", "Pb", "I", "I", "Pb", "I", "I", "Pb", "I", "I", "Pb", "I", "I", "Pb", "I"], "cell": [[15.566357, 0.0, 0.0], [-7.78318, 13.48086, 0.0], [0.0, 0.0, 24.784086]], "positions": [[-1.796119, 10.715556, 7.0], [-3.592237, 12.443871, 8.623537], [-4.190943, 10.024229, 10.38931], [2.394823, 9.678566, 7.0], [0.598705, 11.406882, 8.623537], [-1e-06, 8.98724, 10.38931], [6.585766, 8.641577, 7.0], [4.789647, 10.369892, 8.623537], [4.190942, 7.950251, 10.38931], [10.776708, 7.604588, 7.0], [8.98059, 9.332903, 8.623537], [8.381884, 6.913262, 10.38931], [-0.598707, 6.567599, 7.0], [-2.394825, 8.295914, 8.623537], [-2.993531, 5.876272, 10.38931], [3.592236, 5.530609, 7.0], [1.796118, 7.258925, 8.623537], [1.197412, 4.839283, 10.38931], [7.783178, 4.49362, 7.0], [5.98706, 6.221935, 8.623537], [5.388354, 3.802294, 10.38931], [11.97412, 3.456631, 7.0], [10.178002, 5.184946, 8.623537], [9.579296, 2.765305, 10.38931], [0.598706, 2.419642, 7.0], [-1.197412, 4.147957, 8.623537], [13.770239, 1.728315, 10.38931], [4.789648, 1.382652, 7.0], [2.99353, 3.110968, 8.623537], [2.394824, 0.691326, 10.38931], [8.98059, 0.345663, 7.0], [7.184472, 2.073978, 8.623537], [-1.197413, 13.135197, 10.38931], [5.388353, 12.789534, 7.0], [11.375415, 1.036989, 8.623537], [2.993529, 12.098208, 10.38931], [-5.987061, 11.752545, 7.0], [0.0, 0.0, 8.623537], [7.184472, 11.061219, 10.38931], [10.687571, 0.17, 17.784086], [11.984767, 2.41681, 15.900198], [9.390374, 2.41681, 14.01631], [6.795982, 6.91043, 17.784086], [8.093178, 9.15724, 15.900198], [5.498785, 9.15724, 14.01631], [6.795982, 2.41681, 17.784086], [8.093178, 4.66362, 15.900198], [5.498785, 4.66362, 14.01631], [-0.987197, 11.40405, 17.784086], [8.093178, 0.17, 15.900198], [5.498785, 0.17, 14.01631], [2.904392, 9.15724, 17.784086], [4.201588, 11.40405, 15.900198], [1.607195, 11.40405, 14.01631], [2.904393, 4.66362, 17.784086], [4.201589, 6.91043, 15.900198], [1.607196, 6.91043, 14.01631], [2.904393, 0.17, 17.784086], [4.201589, 2.41681, 15.900198], [1.607196, 2.41681, 14.01631], [-0.987197, 6.91043, 17.784086], [0.309999, 9.15724, 15.900198], [-2.284394, 9.15724, 14.01631], [-0.987196, 2.41681, 17.784086], [0.31, 4.66362, 15.900198], [-2.284393, 4.66362, 14.01631], [6.795981, 11.40405, 17.784086], [0.31, 0.17, 15.900198], [13.281964, 0.17, 14.01631], [-4.878786, 9.15724, 17.784086], [-3.58159, 11.40405, 15.900198], [-6.175983, 11.40405, 14.01631], [10.687571, 4.66362, 17.784086], [-3.58159, 6.91043, 15.900198], [9.390374, 6.91043, 14.01631]]}, "relaxed": {"symbols": ["Cl", "Bi", "Te", "Cl", "Bi", "Te", "Cl", "Bi", "Te", "Cl", "Bi", "Te", "Cl", "Bi", "Te", "Cl", "Bi", "Te", "Cl", "Bi", "Te", "Cl", "Bi", "Te", "Cl", "Bi", "Te", "Cl", "Bi", "Te", "Cl", "Bi", "Te", "Cl", "Bi", "Te", "Cl", "Bi", "Te", "I", "Pb", "I", "I", "Pb", "I", "I", "Pb", "I", "I", "Pb", "I", "I", "Pb", "I", "I", "Pb", "I", "I", "Pb", "I", "I", "Pb", "I", "I", "Pb", "I", "I", "Pb", "I", "I", "Pb", "I", "I", "Pb", "I"], "cell": [[15.566357, 0.0, 0.0], [-7.78318, 13.48086, 0.0], [0.0, 0.0, 24.934692]], "positions": [[-1.76885, 10.746306, 7.071022], [-3.576523, 12.456387, 8.659615], [-4.178692, 10.041888, 10.411526], [2.448777, 9.660434, 7.076971], [0.644625, 11.409418, 8.624518], [0.024984, 9.016338, 10.401175], [6.608418, 8.696999, 7.062446], [4.816807, 10.372811, 8.675941], [4.209694, 7.91487, 10.37001], [10.79653, 7.723945, 7.048382], [8.987163, 9.37354, 8.668788], [8.36128, 6.886695, 10.293548], [-0.598962, 6.610576, 7.073321], [-2.378168, 8.341872, 8.655128], [-3.034708, 5.906243, 10.334515], [3.530765, 5.511792, 7.046787], [1.796458, 7.26251, 8.65881], [1.201782, 4.840779, 10.394625], [7.778829, 4.527736, 6.963639], [5.976171, 6.229481, 8.557628], [5.437168, 3.783362, 10.270377], [12.025952, 3.480698, 7.015282], [10.188912, 5.22957, 8.525228], [9.580098, 2.808959, 10.231069], [0.57347, 2.3937, 7.091731], [-1.192041, 4.178136, 8.639382], [13.757242, 1.788537, 10.388775], [4.736029, 1.36025, 7.032369], [2.977626, 3.102442, 8.636788], [2.442775, 0.698441, 10.422843], [9.053586, 0.308656, 7.005356], [7.202548, 2.074562, 8.504036], [-1.129933, 13.181154, 10.313797], [5.468018, 12.767826, 7.089291], [11.419077, 1.050263, 8.587834], [3.022862, 12.149826, 10.366528], [-5.992528, 11.796109, 7.10791], [0.014162, 0.011139, 8.720603], [7.182233, 11.062649, 10.446783], [10.662556, 0.12413, 17.896735], [11.979454, 2.367979, 15.985041], [9.338649, 2.385717, 14.136153], [6.792486, 6.962777, 17.900153], [8.098491, 9.151724, 15.917951], [5.498393, 9.154356, 14.017111], [6.742828, 2.397923, 17.932983], [8.090492, 4.65402, 16.06189], [5.523826, 4.702322, 14.111411], [-1.05706, 11.352263, 17.901601], [8.0377, 0.138017, 16.021939], [5.452839, 0.194622, 14.06325], [2.871563, 9.170202, 17.904284], [4.157431, 11.381051, 15.934619], [1.515177, 11.389802, 14.049611], [2.896678, 4.685621, 17.901197], [4.189793, 6.937494, 15.984257], [1.614537, 6.925405, 14.026621], [2.855282, 0.135952, 17.82298], [4.171565, 2.429518, 15.978924], [1.606488, 2.454908, 13.998798], [-0.971297, 6.874634, 17.920064], [0.281367, 9.129489, 15.974606], [-2.291136, 9.093224, 14.024592], [-0.953626, 2.371184, 17.843765], [0.319312, 4.661914, 15.954345], [-2.280186, 4.594466, 14.056947], [6.786157, 11.411122, 17.80677], [0.295956, 0.154153, 15.857772], [13.214961, 0.120528, 13.997164], [-4.889686, 9.133915, 17.86049], [-3.605029, 11.368795, 15.918851], [-6.166353, 11.380452, 13.955476], [10.72212, 4.617283, 17.928382], [-3.558561, 6.863768, 15.993489], [9.431222, 6.841617, 14.091191]]}}, "notes_on_the_results": {"warnings": ["One barrier is too near zero for this method to settle the type of alignment."]}, "run_times": ["HSE06 bands of a free sheet in our DFT code, on 12×12 k-points, 2 runs (3 atoms): 20 to 80 s each on 16 vCPUs (Intel Xeon).", "HSE06 bands of a free sheet with spin–orbit coupling in our DFT code, on 12×12 k-points, 2 runs (3 atoms): 348 to 552 s each on 16 vCPUs (Intel Xeon).", "r²SCAN bands of a free sheet with spin–orbit coupling in our DFT code, on 24×24 k-points, 2 runs (3 atoms): 36 to 67 s each on 16 vCPUs (AMD EPYC, Intel Xeon).", "relaxation in r²SCAN+rVV10, in our DFT code (75 atoms): 102 s on 16 vCPUs (AMD EPYC).", "single point in r²SCAN+rVV10, in our DFT code, 3 runs (36 to 75 atoms): 20 to 106 s each on 16 vCPUs (AMD EPYC, Intel Xeon)."]}